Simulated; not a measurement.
{"material": "Sc2Rh5GaB2", "space_group": "P4/mbm (127)", "method": "Plane-wave PAW DFT in our DFT code, on a perfect, fully ordered crystal, which may really be disordered, or stable only at another pressure or temperature. The main method, r²SCAN, relaxed it at 0 K within its space group, and searched its primitive cell for a lower electronic or magnetic state. Its Fermi surface is in r²SCAN, PBEsol, LAK (the meta-GGA of Lebeda, Aschebrock and Kümmel), HSE06 and r²SCAN with spin–orbit coupling, all from that structure and any moments, with no further search. Spin–orbit coupling is left out unless it's named. The interpolated bands were cut into sheets at a row of energies, for a thermal mean at 295 K, and Chambers's formula was summed over the electrons' semiclassical orbits on them, without magnetic breakdown. Except in any section on phonons, the scattering isn't calculated. Every state is assumed to have either the same mean free path λ or the same relaxation time, whose size then cancels from the weak-field Hall coefficient. In r²SCAN, PBEsol, LAK and r²SCAN with spin–orbit coupling the sheets are the program's coarser ones, since the run with the usual ones failed. The Hall tensors for assumed scattering in r²SCAN, PBEsol, LAK and r²SCAN with spin–orbit coupling, at 295 K, and any bands' parts of them, come instead from further runs, in which our own code summed the weak-field limit of Chambers's formula over the sheets' triangles, with no orbits. Those sheets were cut at the usual accuracy.", "definitions": "The Hall tensor R is that of E = (R B) × J, and is negative for electrons. Its mean is a third of its trace. The Hall density is 1/|eR|, from that mean, and counts the carriers only for a single round pocket. ρλ is the resistivity times an equal path, and its mean is that of the mean conductivity. The Hall mobility is the size of the mean R over the mean resistivity, so in an anisotropic metal it mixes directions. It's left out where the anisotropy is extreme, or puts it above the mobility for every choice of axes. The ballistic conductance is per area of the named plane. x lies along a, y in the plane of a and b, and z at right angles to both.", "tests": "Our tests, as shares of a Hall tensor's largest component (or of 0.5e-10 m³/C, if that is more), for assumed scattering: in the main method, finer meshes and sheets moved about 4,000 metals' tensors at 0 K by a median 0.3%, about one in 100 by over 10%, and the worst by 56%. Our own sum over the triangles stands in for the orbits where the usual sheets failed, where ρλ differs over tenfold between directions, or where the tensors at 0 and 295 K lie very far apart. In PBEsol, VASP with BoltzTraP2 repeated 131 cells of up to 8 atoms within a median 2.5% for equal paths and 5% for equal times, though a tenth were over about 20% off, and the worst 73%. The finer settings moved the mean transverse magnetoresistance at 100 T nm by a median 0.3% of itself and up to 20%, where it's over 0.001%. HSE06's k-mesh is twice as coarse as the others', and neither it nor the phonons' meshes were tested.", "lab_check": "Our Hall coefficients missed their lab check, which was fixed beforehand for equal paths. In 15 nonmagnetic compounds at room temperature, two of them silicides and none an aluminide, the main method's differed from the measured ones by a median 59%, with one sign wrong, and 5 of 14 elements' signs were wrong too. For equal times the compounds' differed by 57%, with no sign wrong. With the phonons' own scattering they differed by 39%, with no sign wrong, in the 14 that gave a value. Most of the measurements are of films or were read off figures, and three doubtful ones were left out. Other studies of three of our worst misses, which we looked for only afterwards, differ from those used by up to tenfold and lie nearer to ours, so these figures may overstate our errors up to twofold.", "doubts": ["Some of these results are doubtful; see the notes after them."], "with_the_phonons'_scattering": "Its phonons weren't calculated, so its stability is unchecked too.", "Hall_coefficient_at_295_K_for_assumed_scattering_1e-10_m3_C": {"r²SCAN": {"equal_mean_free_paths": {"field along a": 13.5, "field along c": 11.1, "mean": 12.7}, "equal_relaxation_times": {"field along a": 6.39, "field along c": 17.3, "mean": 10.0}}, "PBEsol": {"equal_mean_free_paths": {"field along a": 13.1, "field along c": 12.7, "mean": 13.0}, "equal_relaxation_times": {"field along a": 6.64, "field along c": 19.5, "mean": 10.9}}, "LAK": {"equal_mean_free_paths": {"field along a": 13.6, "field along c": 9.65, "mean": 12.3}, "equal_relaxation_times": {"field along a": 6.09, "field along c": 15.1, "mean": 9.09}}, "HSE06": {"equal_mean_free_paths": {"field along a": 13.5, "field along c": 10.7, "mean": 12.6}, "equal_relaxation_times": {"field along a": 5.95, "field along c": 15.8, "mean": 9.25}}, "r²SCAN with spin–orbit coupling": {"equal_mean_free_paths": {"field along a": 13.3, "field along c": 12.2, "mean": 12.9}, "equal_relaxation_times": {"field along a": 6.29, "field along c": 18.4, "mean": 10.3}}}, "its_mean_for_equal_paths": {"sign": "All 5 methods with a value have it positive, though they share that assumption.", "range_across_methods_1e-10_m3_C": 0.7, "as_percent_of_their_mean_size": 5.5}, "from_that_mean": {"r²SCAN": {"sign": "as of holes", "Hall_density_1e22_per_cm3": 0.492, "Hall_density_per_atom": 0.0644, "Hall_mobility_for_each_nm_of_path_cm2_V_s": 4.38}, "PBEsol": {"sign": "as of holes", "Hall_density_1e22_per_cm3": 0.48, "Hall_density_per_atom": 0.063, "Hall_mobility_for_each_nm_of_path_cm2_V_s": 4.53}, "LAK": {"sign": "as of holes", "Hall_density_1e22_per_cm3": 0.509, "Hall_density_per_atom": 0.0667, "Hall_mobility_for_each_nm_of_path_cm2_V_s": 4.12}, "HSE06": {"sign": "as of holes", "Hall_density_1e22_per_cm3": 0.495, "Hall_density_per_atom": 0.0649, "Hall_mobility_for_each_nm_of_path_cm2_V_s": 4.01}, "r²SCAN with spin–orbit coupling": {"sign": "as of holes", "Hall_density_1e22_per_cm3": 0.482, "Hall_density_per_atom": 0.0632, "Hall_mobility_for_each_nm_of_path_cm2_V_s": 4.4}}, "by_band_in_r²SCAN_for_equal_paths": {"about": "The bands near the Fermi level, upwards in energy, but for those with next to no part. Two that a screw axis sticks together on a face of the zone count as one.", "bands": [{"percent_of_the_conductivity": 0.1, "part_of_the_mean_Hall_coefficient_1e-10_m3_C": 0.064}, {"percent_of_the_conductivity": 63.1, "part_of_the_mean_Hall_coefficient_1e-10_m3_C": 13.9}, {"percent_of_the_conductivity": 36.8, "part_of_the_mean_Hall_coefficient_1e-10_m3_C": -1.2}, {"percent_of_the_conductivity": 0.0, "part_of_the_mean_Hall_coefficient_1e-10_m3_C": -0.021}]}, "magnetoresistance": {"about": "The rise of the resistivity in a field, in % and to no finer than 0.001, for equal paths. It depends only on the field times the path. A mean is over fields and currents along x, y and z. These values have no lab check.", "transverse_mean": {"r²SCAN": {"100 T nm": 3.0, "1000 T nm": 71.0}, "PBEsol": {"100 T nm": 3.0, "1000 T nm": 70.0}, "LAK": {"100 T nm": 2.9, "1000 T nm": 74.0}, "HSE06": {"100 T nm": 2.4, "1000 T nm": 67.0}, "r²SCAN with spin–orbit coupling": {"100 T nm": 3.8, "1000 T nm": 95.0}}, "longitudinal_mean": {"r²SCAN": {"100 T nm": 1.6, "1000 T nm": 36.0}, "PBEsol": {"100 T nm": 1.6, "1000 T nm": 34.0}, "LAK": {"100 T nm": 1.6, "1000 T nm": 37.0}, "HSE06": {"100 T nm": 1.5, "1000 T nm": 41.0}, "r²SCAN with spin–orbit coupling": {"100 T nm": 1.6, "1000 T nm": 30.0}}, "in_r²SCAN_at_100_T_nm": {"field along x": {"current along x": 2.3, "current along y": 3.5, "current along z": 0.76}, "field along y": {"current along x": 3.5, "current along y": 2.3, "current along z": 0.76}, "field along z": {"current along x": 4.7, "current along y": 4.7, "current along z": 0.23}}}, "Fermi_surface": {"r²SCAN": {"rho_lambda_1e-16_ohm_m2": {"along a": 41.2, "along c": 18.2, "mean": 29.0}, "mean_speed_1e5_m_s": 3.91, "ballistic_conductance_1e15_S_m2": {"(001)": 0.337, "(100)": 0.202, "(110)": 0.192, "(101)": 0.33, "(111)": 0.323}}, "PBEsol": {"rho_lambda_1e-16_ohm_m2": {"along a": 41.4, "along c": 17.7, "mean": 28.7}, "mean_speed_1e5_m_s": 3.74, "ballistic_conductance_1e15_S_m2": {"(001)": 0.344, "(100)": 0.201, "(110)": 0.194, "(101)": 0.337, "(111)": 0.329}}, "LAK": {"rho_lambda_1e-16_ohm_m2": {"along a": 41.3, "along c": 19.1, "mean": 29.8}, "mean_speed_1e5_m_s": 3.91, "ballistic_conductance_1e15_S_m2": {"(001)": 0.324, "(100)": 0.2, "(110)": 0.188, "(101)": 0.317, "(111)": 0.31}}, "HSE06": {"rho_lambda_1e-16_ohm_m2": {"along a": 40.5, "along c": 21.6, "mean": 31.4}, "mean_speed_1e5_m_s": 4.81, "ballistic_conductance_1e15_S_m2": {"(001)": 0.29, "(100)": 0.199, "(110)": 0.181, "(101)": 0.286, "(111)": 0.282}}, "r²SCAN with spin–orbit coupling": {"rho_lambda_1e-16_ohm_m2": {"along a": 42.8, "along c": 18.1, "mean": 29.4}, "mean_speed_1e5_m_s": 3.85, "ballistic_conductance_1e15_S_m2": {"(001)": 0.338, "(100)": 0.195, "(110)": 0.188, "(101)": 0.33, "(111)": 0.322}}}, "at_0_K": {"Hall_coefficient_1e-10_m3_C": {"r²SCAN": {"equal_mean_free_paths": {"field along a": 13.7, "field along c": 5.13, "mean": 10.8}, "equal_relaxation_times": {"field along a": 6.3, "field along c": 12.0, "mean": 8.19}}}, "largest_change_of_a_component_with_finer_meshes_and_sheets_in_r²SCAN": {"equal_mean_free_paths": {"1e-10_m3_C": 0.044, "percent_of_the_largest_component": 0.3}, "equal_relaxation_times": {"1e-10_m3_C": 0.019, "percent_of_the_largest_component": 0.2}}}, "copper_calculated_likewise": {"Hall_coefficient_at_295_K_1e-10_m3_C": {"with_the_phonons'_scattering": {"r²SCAN": -0.399, "PBEsol": -0.389, "RPBE": -0.477}, "equal_mean_free_paths": {"r²SCAN": -0.357, "PBEsol": -0.358, "LAK": -0.35, "HSE06": -0.375}, "equal_relaxation_times": {"r²SCAN": -0.452, "PBEsol": -0.453, "LAK": -0.444, "HSE06": -0.472}}, "transverse_magnetoresistance_at_100_T_nm_percent": {"r²SCAN": 0.027, "PBEsol": 0.027, "LAK": 0.027, "HSE06": 0.028}}, "structure_in_r²SCAN": {"conventional_cell": {"lengths_A": [9.2574, 9.2574, 3.0592], "angles_deg": [90.0, 90.0, 90.0]}, "primitive_vectors_A": [[9.2574, 0.0, 0.0], [0.0, 9.2574, 0.0], [0.0, 0.0, 3.0592]], "fractional_sites": [["Sc", 0.1747, 0.6747, 0.0], ["Sc", 0.8253, 0.3253, 0.0], ["Sc", 0.3253, 0.1747, 0.0], ["Sc", 0.6747, 0.8253, 0.0], ["Rh", 0.0, 0.5, 0.5], ["Rh", 0.5, 0.0, 0.5], ["Rh", 0.071, 0.2164, 0.5], ["Rh", 0.929, 0.7836, 0.5], ["Rh", 0.7836, 0.071, 0.5], ["Rh", 0.2164, 0.929, 0.5], ["Rh", 0.429, 0.7164, 0.5], ["Rh", 0.571, 0.2836, 0.5], ["Rh", 0.7164, 0.571, 0.5], ["Rh", 0.2836, 0.429, 0.5], ["Ga", 0.0, 0.0, 0.0], ["Ga", 0.5, 0.5, 0.0], ["B", 0.3753, 0.8753, 0.0], ["B", 0.6247, 0.1247, 0.0], ["B", 0.1247, 0.3753, 0.0], ["B", 0.8753, 0.6247, 0.0]]}, "notes_on_the_results": {"doubts": ["In r²SCAN its ρλ differs 2.3-fold between directions, so a polycrystal's Hall coefficient can lie far from this mean."]}, "run_times": ["r²SCAN relaxation of the crystal, with a search for lower electronic states, in our DFT code (20 atoms): 511 s on 32 vCPUs (Intel Xeon).", "r²SCAN Fermi sheets at 295 K, with their orbits in a magnetic field, in our DFT code, in which at least one calculation stopped for want of memory: 251 s on 16 vCPUs (Intel Xeon).", "r²SCAN Fermi sheets at 295 K, with their orbits in a magnetic field, in our DFT code (20 atoms): 34 s on 16 vCPUs (AMD EPYC).", "r²SCAN Fermi sheets at 0 K, with their orbits in a magnetic field, in our DFT code, 2 runs (20 atoms): 41 to 166 s each on 16 vCPUs (AMD EPYC, Intel Xeon).", "PBEsol Fermi sheets at 295 K, with their orbits in a magnetic field, in our DFT code, in which at least one calculation stopped for want of memory: 84 s on 16 vCPUs (AMD EPYC).", "PBEsol Fermi sheets at 295 K, with their orbits in a magnetic field, in our DFT code (20 atoms): 44 s on 16 vCPUs (Intel Xeon).", "LAK Fermi sheets at 295 K, with their orbits in a magnetic field, in our DFT code, in which at least one calculation stopped for want of memory: 202 s on 16 vCPUs (Intel Xeon).", "LAK Fermi sheets at 295 K, with their orbits in a magnetic field, in our DFT code (20 atoms): 41 s on 16 vCPUs (AMD EPYC).", "HSE06 Fermi sheets at 295 K, with their orbits in a magnetic field, in our DFT code (20 atoms): 346 s on 16 vCPUs (AMD EPYC).", "r²SCAN with spin–orbit coupling Fermi sheets at 295 K, with their orbits in a magnetic field, in our DFT code, in which at least one calculation stopped for want of memory: 710 s on 16 vCPUs (Intel Xeon).", "r²SCAN with spin–orbit coupling Fermi sheets at 295 K, with their orbits in a magnetic field, in our DFT code (20 atoms): 299 s on 16 vCPUs (Intel Xeon).", "r²SCAN Fermi sheets at 295 K, for the sum over their triangles, in our DFT code (20 atoms): 114 s on 16 vCPUs (AMD EPYC).", "PBEsol Fermi sheets at 295 K, for the sum over their triangles, in our DFT code (20 atoms): 139 s on 16 vCPUs (AMD EPYC).", "LAK Fermi sheets at 295 K, for the sum over their triangles, in our DFT code (20 atoms): 269 s on 16 vCPUs (Intel Xeon).", "r²SCAN with spin–orbit coupling Fermi sheets at 295 K, for the sum over their triangles, in our DFT code (20 atoms): 811 s on 16 vCPUs (AMD EPYC)."]}